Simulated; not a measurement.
{"formula": "La5Ag2C2", "space_group": "Pbam", "property": "relaxed structure and formation energy", "method": {"name": "r²SCAN", "program": "dft", "known_error": "On alloys and other crystals with few anions or none in our tests, it missed measured formation enthalpies by 0.05 eV per atom and volumes by 1.5% on average. Its competing phases and elements may have used any of our builds. Put on one zero, their energies agreed within 0.13 meV per atom in nine of ten, but about one magnetic run in fifty ended in another state."}, "notes": ["A learned potential took the relaxation's first steps, and DFT finished it. No distortion of lower symmetry was looked for, except any that an order of spins or orbitals brings, so the crystal may be unstable against one.", "The hull is built from a list of measured and predicted phases of these elements, in the same method. Most of those were relaxed by a learned potential and then loosely by DFT, which in a few left the potential's cell as it was.", "In our tests the cohesive energies of 22 transition metals missed by 0.4 eV per atom on average, and a compound carries its elements' errors in proportion.", "The states at the Fermi level are averaged over about 0.1 eV.", "A label such as La1 counts that element's sites, in the structure's order.", "The formation energy is relative to double hcp La, fcc Ag and graphite.", "Our list of phases has no other structure of this formula, so none was compared.", "r²SCAN can give a metal moments that are too large, or that the real one lacks, and can choose the wrong order."], "caution": "Some of these results are doubtful; see the notes after them.", "values": {"formation_energy_eV_per_atom": -0.26, "energy_above_hull_meV_per_atom": 0, "cohesive_energy_eV_per_atom": 4.77, "band_gap_eV": 0.0, "states_at_fermi_level_per_eV_per_atom": 0.77, "unenhanced_sommerfeld_coefficient_mJ_per_K2_per_mol_of_atoms": 1.81, "density_g_per_cm3": 6.32, "volume_Å3_per_atom": 27.28, "magnetic_order": "ferromagnetic", "kind_of_order_is_decided_in_this_method": false, "net_moment_μB_per_formula_unit": 0.86, "dimensions_of_bonding": 3, "is_polar": false, "nearest_neighbours_Å": {"C–C": 1.38, "La–C": 2.4, "La–Ag": 3.13}, "neighbours": {"La1": "4 Ag at 3.13 Å and 8 La (4 at 3.81, 2 at 4.04 and 2 at 4.07 Å)", "La2": "1 C at 2.40 Å, 4 Ag (2 at 3.25 and 2 at 3.31 Å) and 9 La at 4.02 to 4.10 Å", "La3": "4 C (2 at 2.68 and 2 at 2.70 Å), 11 La (1 at 3.27 and 10 at 3.81 to 4.10 Å) and 2 Ag at 3.65 and 3.90 Å", "Ag": "8 La at 3.13 to 3.90 Å", "C": "1 C at 1.38 Å and 5 La (1 at 2.40, 2 at 2.68 and 2 at 2.70 Å)"}, "lowest_mixture_of_other_formulas": [{"formula": "LaAg", "space_group": "Pnma", "share_of_atoms": 0.444, "formation_energy_eV_per_atom": -0.268, "structure_is_by_analogy": true}, {"formula": "La2C", "space_group": "R-3m", "share_of_atoms": 0.333, "formation_energy_eV_per_atom": -0.223, "structure_is_by_analogy": true}, {"formula": "LaC", "space_group": "P-1", "share_of_atoms": 0.222, "formation_energy_eV_per_atom": -0.287, "structure_is_from": "Alexandria"}], "energy_above_that_mixture_meV_per_atom": -2}, "structure": {"cell": {"a": 9.088, "b": 13.386, "c": 4.036}, "sites": [["La", "2a", 0, 0, 0], ["La", "4g", 0.165, 0.2982, 0], ["La", "4h", 0.1559, 0.5607, 0.5], ["Ag", "4h", 0.0495, 0.824, 0.5], ["C", "4g", 0.0394, 0.4557, 0]], "relaxed_in": "r²SCAN", "before_relaxation": {"source": "a guess, made by putting other elements into another crystal's structure, and relaxing or resizing it with learned potentials", "space_group": "Pbam", "cell": {"a": 9.138, "b": 13.45, "c": 3.963}, "sites": [["La", "2a", 0, 0, 0], ["La", "4g", 0.1577, 0.2965, 0], ["La", "4h", 0.1604, 0.5621, 0.5], ["Ag", "4h", 0.0616, 0.824, 0.5], ["C", "4g", 0.0362, 0.4555, 0]]}}, "notes_on_the_results": {"notes": ["Through its 1 C, La2 shares corners with 4 La (La–C–La 104 to 106°). Through its 4 C, La3 shares a face with 1 La, edges with 4 La, and corners with 4 La (La–C–La 104 to 106°). That count leaves out Ag.", "The magnetic order is undecided, since the lowest states are too close to rank with confidence."]}, "run_times": {"relaxation_and_ground_state": ["The learned potential PET-MAD, first guess at the structure, which DFT may not use (18 atoms): 10 s on 4 vCPUs (Intel Xeon).", "r²SCAN single point, 2 runs (18 atoms): 41 s (20 k-points, spin-polarised) and 47 s (72 k-points, light settings) on 4 vCPUs (Intel Xeon).", "r²SCAN single point, 11 runs (spin-polarised): from 17 s (18 atoms, 72 k-points, light settings) to 2.1 min (36 atoms, 36 k-points, light settings) on 16 vCPUs, summing to 10 min.", "r²SCAN relaxation (18 atoms, 84 k-points, spin-polarised, 6 steps): 52 s on 16 vCPUs (AMD EPYC).", "r²SCAN single point with band energies (18 atoms, 192 k-points, bands at 106 k-points, spin-polarised): 63 s on 16 vCPUs (AMD EPYC).", "Together these used 3.3 vCPU-hours."]}}